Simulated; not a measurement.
{"property": "energy of a planar fault", "host": "GaP", "host_structure": "zinc-blende", "fault": "intrinsic stacking fault on (1 1 1)", "condition": "10×10²⁰ free holes per cm³", "series": ["The intrinsic stacking fault on (1 1 1) in zinc-blende GaP, by free carriers"], "definition": "The energy is the excess over the perfect crystal, for each unit of the fault's area. The carriers have a uniform background of opposite charge in place of dopants, in the neutral crystal's lattice. The smearing weakens their binding, and a deep level can draw only on the carriers of this short cell.", "method": "r²SCAN, with plane waves and PAW, in a periodic cell of 28 atoms with no vacuum, and one fault in its 44 Å. The stacking defines the structure, so none was searched for. The atoms and the cell relaxed along the normal, keeping the threefold symmetry. The plane waves faded out smoothly about a cutoff of 360 eV, with Gaussian smearing of 0.1 eV, and energies are taken to zero width. It was relaxed on 13×13×1 k-points, and its energy is on 26×26×2. The DFT code's search for lower electronic states ran on each final structure, and included magnetic ones. HSE06, PBEsol and LDA repeated it as single points on r²SCAN's structures, at 300, 300 and 300 eV. The structures were scaled by 0.998 for PBEsol and 0.989 for LDA, which brings the pure host to that functional's own volume. HSE06 took the coarser mesh, and its energies add r²SCAN's change from that to the finer one. There is no spin–orbit coupling, and no vibration or temperature. Neighbours are listed out to 2.88 Å, or to 1.22 times the nearest one's distance if that is more.", "known_errors": "Against measured intrinsic, I2 and single Shockley faults in 20 semiconductors, the median error was 10% (6 mJ/m²) in r²SCAN, 11% in HSE06, 18% in PBEsol and 29% in LDA. r²SCAN missed by a factor of 1.7 to 4.6 in ZnO, where it was low, and in GaN, InN, BeO, ZnS and ZnSe, where it was high. Other stackings' energies weren't checked. Cells half as long again moved 14 faults' energies by 1.2 mJ/m² (0.5%) on average, and at most by 9 (2.5%). The effect of strain or of carriers hasn't been checked against measurements.", "fault_energy_mJ_per_m2": {"r2SCAN": 43.8, "HSE06": 34.5, "PBEsol": 35.6, "LDA": 38.2}, "agreement": "The methods agree on the sign. They span 9.3, or 24% of their mean size.", "at_the_fault_r2SCAN": {"energy_for_each_cell_of_the_plane_meV": 35.2, "area_of_that_cell_ang2": 12.87, "on_the_coarser_mesh_mJ_per_m2": 48.0, "expansion_along_the_normal_ang": 0.036, "layers_by_cubic_or_hexagonal_stacking": "cccccchhcccccc", "nearest_inequivalent_atoms": [{"element": "P", "height_ang": -3.56, "stacking": "cubic", "neighbours_ang": "4 Ga at 2.362", "bader_charge_e": -0.89}, {"element": "Ga", "height_ang": -2.77, "stacking": "hexagonal", "neighbours_ang": "3 P at 2.363, 1 P at 2.371", "bader_charge_e": 0.93}, {"element": "P", "height_ang": -0.4, "stacking": "hexagonal", "neighbours_ang": "3 Ga at 2.365, 1 Ga at 2.371", "bader_charge_e": -0.89}, {"element": "Ga", "height_ang": 0.4, "stacking": "hexagonal", "neighbours_ang": "4 P at 2.366", "bader_charge_e": 0.93}, {"element": "P", "height_ang": 2.77, "stacking": "hexagonal", "neighbours_ang": "3 Ga at 2.363, 1 Ga at 2.369", "bader_charge_e": -0.89}, {"element": "Ga", "height_ang": 3.56, "stacking": "cubic", "neighbours_ang": "1 P at 2.358, 3 P at 2.363", "bader_charge_e": 0.93}]}, "perfect_crystal_r2SCAN": {"space_group": "F-43m (216)", "unstrained_cell_to_which_the_indices_refer": {"a_ang": 5.452, "b_ang": 5.452, "c_ang": 5.452, "alpha": 90.0, "beta": 90.0, "gamma": 90.0}, "bulk_modulus_at_fixed_shape_and_sites_GPa": 88, "unstrained_gap_eV": 1.85, "atoms": [{"element": "P", "neighbours_ang": "4 Ga at 2.361", "bader_charge_e": -0.89}, {"element": "Ga", "neighbours_ang": "4 P at 2.361", "bader_charge_e": 0.93}]}, "structure_r2SCAN": {"space_group": "P3m1 (156)", "cell_ang": [[3.855, 0.0, 0.0], [1.928, 3.339, 0.0], [0.0, 0.0, 44.104]], "atoms_ang": ["Ga 0.000 0.000 -0.018", "P 0.000 0.000 2.342", "Ga 3.855 2.226 3.129", "P 3.855 2.226 5.490", "Ga 1.928 1.113 6.277", "P 1.928 1.113 8.637", "Ga 0.000 0.000 9.424", "P 0.000 0.000 11.785", "Ga 3.855 2.226 12.572", "P 3.855 2.226 14.932", "Ga 1.928 1.113 15.719", "P 1.928 1.113 18.079", "Ga 0.000 0.000 18.872", "P 0.000 0.000 21.243", "Ga 1.928 1.113 22.041", "P 1.928 1.113 24.410", "Ga 0.000 0.000 25.203", "P 0.000 0.000 27.561", "Ga 3.855 2.226 28.348", "P 3.855 2.226 30.709", "Ga 1.928 1.113 31.496", "P 1.928 1.113 33.857", "Ga 0.000 0.000 34.643", "P 0.000 0.000 37.004", "Ga 3.855 2.226 37.791", "P 3.855 2.226 40.152", "Ga 1.928 1.113 40.938", "P 1.928 1.113 43.299"]}, "run_times": ["r²SCAN relaxation of the perfect crystal, in the DFT code (2 atoms): 7 s on 8 vCPUs (AMD EPYC).", "r²SCAN relaxation of a fault, with single points of it and of the perfect crystal, in the DFT code (28 atoms): 271 s on 16 vCPUs (AMD EPYC).", "HSE06 single points on r²SCAN's structures, in the DFT code (28 atoms): 668 s on 16 vCPUs (Intel Xeon).", "PBEsol search for the perfect crystal's volume, in the DFT code (2 atoms): 5 s on 8 vCPUs (AMD EPYC).", "PBEsol single points on r²SCAN's structures, in the DFT code (28 atoms): 268 s on 16 vCPUs (Intel Xeon).", "LDA search for the perfect crystal's volume, in the DFT code (2 atoms): 5 s on 8 vCPUs (AMD EPYC).", "LDA single points on r²SCAN's structures, in the DFT code (28 atoms): 223 s on 16 vCPUs (Intel Xeon)."]}